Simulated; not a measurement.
{"formula": "LaMg3", "space_group": "Fm-3m", "property": "surface energy and work function", "of": {"face": "(1 1 1)", "terminations": ["half a plane of Mg, with La at 1.08 Å beneath it as cut", "half a plane of Mg, with Mg at 1.08 Å and Mg at 2.17 Å beneath it as cut"]}, "method": {"name": "r²SCAN on a slab", "program": "dft", "known_error": "In our r²SCAN tests, work functions were 0.2 eV too low on average and up to 0.7 (37 faces of 16 crystals), and five elements' mean surface energies within 21% of measurement; compounds' are untested."}, "notes": ["The surface stress is rough: in our test on one face of a metal, it went from 0.8 to 1.9 N/m with the mesh and the thickness.", "The cut leaves half of one plane on each side, and a face that ends in a whole plane can have very different values.", "The cut breaks 24.6 La–Mg (3.25 to 3.75 Å) and 12.3 Mg–Mg (3.25 Å) bonds per nm², for the two new faces together.", "The slab's two sides differ, so its energy and stress are their means, and any pair of numbers is in the order of the terminations.", "The slab is bare and stoichiometric. A learned potential (PET-OMat) chose its cut and starting positions, from which r²SCAN relaxed it, with its middle held. A reconstruction may have been missed, and no other thickness was tried."], "caution": "The crystal's structure or ground state is in some doubt; see the notes after the results.", "structure": {"cell": {"a": 7.501}, "sites": [["La", "4a", 0, 0, 0], ["Mg", "4b", 0.5, 0.5, 0.5], ["Mg", "8c", 0.25, 0.25, 0.25]], "relaxed_in": "r²SCAN", "starting_structure": "a measured one from the Crystallography Open Database", "slab": {"atoms": 32, "thickness_A": 17.3, "surface_cell": {"a": 5.3, "b": 9.19, "gamma": 90.0}}}, "values": {"mean_surface_energy_J_per_m2": 1.0, "work_function_eV": [3.04, 3.15], "mean_tensile_surface_stress_averaged_over_directions_N_per_m": 0.6, "outer_atoms_move_out_from_slab_middle_A": [{"Mg": -0.33}, {"Mg": -0.17}]}, "ground_state": {"method": "r²SCAN", "program": "dft", "energy_above_hull_meV_per_atom": 0, "magnetic_order": "none"}, "notes_on_the_results": {"notes": ["Another cut of this face gives 1.0 J/m², as the mean of its two sides.", "Another cut of this face gives 1.04 J/m².", "The remaining notes are on the crystal's structure and ground state.", "Learned potentials relaxed some other structures of this formula and put them higher, and DFT didn't calculate them, so one may still be lower."]}, "run_times": {"this_property": ["The learned potential PET-OMat, first guess at the structure, which DFT may not use (4 atoms): 9 s on 4 vCPUs (AMD EPYC).", "The learned potential PET-OMat, screening and relaxations of candidate slabs, 3 runs (at most 112 atoms): from 25 s (1 face) to 66 s (9 faces) on 16 vCPUs (AMD EPYC), summing to 2.0 min.", "r²SCAN relaxation in a fixed cell, 6 runs (cell with vacuum): from 14 s (16 atoms, 49 k-points, 4 steps) to 97 s (32 atoms, 28 k-points, 5 steps) on 16 vCPUs (AMD EPYC), summing to 4.1 min.", "r²SCAN single point, 8 runs: from 18 s (16 atoms, 121 k-points, cell with vacuum) to 97 s (32 atoms, 66 k-points, cell with vacuum) on 16 vCPUs (AMD EPYC), summing to 5.2 min.", "r²SCAN single point, 3 runs (4 atoms): from 27 s (1,815 k-points) to 51 s (2,200 k-points) on 4 vCPUs (AMD EPYC), summing to 1.8 min.", "Together these used 3.1 vCPU-hours.", "These runs were for 6 cuts of its faces together."]}}